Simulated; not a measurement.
{"formula": "ZrAl3", "space_group": "I4/mmm", "property": "relaxed structure and ground state", "method": {"name": "r²SCAN+D4", "program": "dft", "in_general": "The crystal is relaxed with density functional theory in a plane-wave PAW code, using r²SCAN+D4, with spin. That is r²SCAN, a meta-GGA functional, with the D4 correction for dispersion forces. DFT starts from a learned potential's guess (PET-MAD or PET-OMat) where that lies near the starting structure, and from the starting structure too where the guess goes far. A few collinear magnetic orders are tried wherever a moment survives, and the relaxation keeps the starting symmetry unless such an order lowers it. All this is at 0 K, for perfectly ordered crystals, without zero-point energy, spin–orbit coupling or a Hubbard U. D4 adds an attraction between pairs of atoms, whose strength goes by their elements, their numbers of neighbours and their estimated charges, and a term for triples. For many elements the pairs' strength can change abruptly with the number of neighbours, which put steps of up to 40 meV per atom in the energies of their measured crystals as we scaled the cells. Such steps turned up with Be, Na, Mg, K, Ca, Cr, Mn, Fe, Co, Ni, Rb, Sr, Tc, Ru, Pd, In, Sn, Cs, Ba, Eu, Re, Os, Tl and Pb, though seldom with some of them. Smaller ones, of up to about 7 meV per atom, also turned up with some of the other elements, most often Mo and W."}, "structure": {"cell": {"a": 3.99, "c": 17.178}, "sites": [["Zr", "4e", 0, 0, 0.1189], ["Al", "4c", 0, 0.5, 0], ["Al", "4d", 0, 0.5, 0.25], ["Al", "4e", 0, 0, 0.3745]], "relaxed_in": "r²SCAN+D4", "starting_structure": "a measured one from the Crystallography Open Database", "before_relaxation": {"space_group": "I4/mmm", "cell": {"a": 3.999, "c": 17.283}, "sites": [["Zr", "4e", 0, 0, 0.1189], ["Al", "4c", 0, 0.5, 0], ["Al", "4d", 0, 0.5, 0.25], ["Al", "4e", 0, 0, 0.375]]}}, "values": {"volume_Å3_per_atom": 17.09, "density_g_per_cm3": 4.18, "formation_energy_eV_per_atom": -0.524, "band_gap_eV": 0.0, "magnetic_order": "none"}, "measured": ["Measured at an unlisted temperature: a = 3.999 Å and c = 17.283 Å (Ma et al., Acta Crystallographica B, 1992; COD 2100751). The relaxed volume is 1.1% smaller. In the measured cell, the relaxed fractional coordinates put every atom within 0.01 Å of its measured place."], "notes_on_the_results": {"notes": ["Relaxed ZrAl₃: space group I4/mmm, 8 atoms in the primitive cell, 17.09 Å³ per atom, 4.18 g/cm³", "Neighbours: Zr has 12 Al (4 at 2.82, 4 at 2.86 and 4 at 3.01 Å) [cuboctahedron]. Al1 has 8 Al (4 at 2.82 and 4 at 2.94 Å) and 4 Zr at 2.86 Å [cuboctahedron]. Al2 has 8 Al (4 at 2.82 and 4 at 2.93 Å) and 4 Zr at 3.01 Å [cuboctahedron]. Al3 has 4 Zr at 2.82 Å and 8 Al (4 at 2.93 and 4 at 2.94 Å) [cuboctahedron]. The shortest Zr–Zr distance is 3.99 Å.", "Formation energy: −0.524 eV per atom, from ω-Zr (space group P6/mmm; r²SCAN+D4 puts this form 13 meV per atom lower than hcp Zr) and fcc Al (space group Fm-3m).", "Magnetism: no moments survive from a start with parallel spins.", "Band gap (r²SCAN+D4): none, so it is a metal. The density of states at the Fermi level, averaged over about 0.1 eV, is 0.24 per eV per atom."]}, "run_times": {"this_calculation": ["r²SCAN+D4 single point, 4 runs (8 atoms): from 4 s (243 k-points, light settings) to 7 s (675 k-points) on 4 vCPUs, summing to 23 s.", "r²SCAN+D4 relaxation (8 atoms, 243 k-points, 5 steps): 11 s on 4 vCPUs (Intel Xeon).", "r²SCAN+D4 single point with band energies (8 atoms, 400 k-points, bands at 157 k-points): 8 s on 4 vCPUs (AMD EPYC).", "Together these used 2.8 vCPU-minutes."]}}